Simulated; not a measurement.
{"material": "amorphous SiO₂/largely crystalline HfO₂ with an oxide layer of 50% Ca and 50% V", "family": "dipole layers between amorphous silica and largely crystalline hafnia", "design": {"dopant": "V", "codopant": "Ca", "share": 50}, "added_cations_1e14_per_cm2": {"Ca": 3.63, "V": 3.63}, "method": "Learned potentials made this structure. NEP89 quenched the two films, and PET-MAD relaxed them, and then, with every mass set to 25 u, melted the middle of the stack at 5000 K, held it at 3200 K for 4.5 ps, cooled it to 1400 K in 9 ps and then to 100 K, and relaxed it. r²SCAN at 500 eV (PAW, Γ point, dipole correction) then relaxed it for up to 12 steps, towards 0.12 eV/Å. Atoms tagged 0 stayed where the potentials put them, and those tagged 2 moved as one body. The undoped stacks' and crystalline oxides' values were calculated beforehand in the DFT code, with the same PAW files. A threshold shift is the vacuum step of a blank, which is the same stack with a layer of HfO₂, less this stack's.", "check_against_measurements": "This method missed its check: for six elements, differences between mean shifts were 0.32 V off, where 0.25 was allowed and predicting no change gives 0.44. That supports a large change's direction, and not its size. The other quantities are unchecked. No measured shift was compared for Ca. No measured shift was compared for V.", "limits": "There is no silicon channel, gate metal or fixed charge, and the layer was put at the interface by hand. The potentials have no explicit long-range electrostatics. PET-MAD's energies favour large dipoles more than r²SCAN's do, so it probably exaggerates differences between layers. The slab's free faces can set its gap. The melt's height is fixed by an assumed volume for each oxide, which the added thickness mostly repeats.", "note": "This is one small glass. Its step scatters from glass to glass by 0.6 to 1.2 V, depending on the layer, so only the mean of many is a prediction. A state's shares are as the DFT code divides it among the atoms, and another division would give other shares.", "zero_of_the_shifts": "The blank only adds HfO₂ to HfO₂, which should shift nothing, yet its vacuum step lies 0.26 ± 0.05 V from that of the stack with no layer, for an unknown cause. So the zero of these shifts is unsure by about that much, and those from the blank were mostly more negative than the measured ones.", "threshold_shift_of_all_cells_V": {"mean": -0.454, "standard_error": 0.074, "cells": 126, "mean_from_the_stack_with_no_layer": -0.197}, "r2SCAN": {"vacuum_step_hafnia_less_silica_eV": 0.018, "slab_gap_eV": 1.875, "highest_filled_state_shares": {"Si": 0.0, "O": 0.96, "Hf": 0.04, "Ca": 0.0, "V": 0.0}, "lowest_empty_state_shares": {"Si": 0.01, "O": 0.28, "Hf": 0.0, "Ca": 0.01, "V": 0.69}, "threshold_shift_V": -1.87, "largest_force_left_eV_per_angstrom": 0.065, "dopants": {"Ca": {"effective_coordination_number": 4.69, "oxygen_bond_angstrom": 2.306, "share_of_its_oxygens_on_Si": 0.61, "share_of_its_oxygens_on_Hf": 0.33}, "V": {"effective_coordination_number": 3.78, "oxygen_bond_angstrom": 1.714, "share_of_its_oxygens_on_Si": 0.12, "share_of_its_oxygens_on_Hf": 0.69}}, "Si_O_Si_bridges": 42, "oxygens_on_one_Si": 12, "O_O_bonds": 0}, "structure_from_the_learned_potentials": {"cell_angstrom": [10.5, 10.5, 29.0], "elements": "Si Si Si O O O O O Si O O O O O O O O O Si O Si O O O Si O O O O O Si O Si O O Si Si O Si Si Si O O O Si O O O Si O O Si O Si Si O O O O O O O O Si O O O Si Si O Si Si Hf O O Hf Hf O Hf O O O O O O Hf O Hf O Hf Hf O O Hf Hf O O O O Hf O O Hf O O O O Hf Hf Hf O Hf O O O O O Hf O O O O O Hf O Hf Hf O Hf O O O Hf O Hf O O O O O Hf O O O O O O Ca V O V Ca V O O V O O Ca O O O O O Ca O", "tags": "1010001100100101101101001010101101011000111101100110110100011001010110001221222122211212222212121222111211211122111121211121212211112222212111211111111111111111111111", "positions_angstrom": [[4.466, 6.977, 10.975], [5.356, 6.507, 5.735], [5.64, 1.388, 9.04], [4.18, 5.397, 5.574], [1.628, 4.806, 5.503], [1.114, 8.47, 7.669], [4.987, 2.033, 10.43], [9.956, 5.181, 11.534], [8.049, 5.33, 5.947], [6.78, 2.412, 8.4], [0.297, 1.571, 12.345], [6.089, 2.103, 5.883], [2.906, 4.525, 7.798], [3.079, 1.859, 12.285], [0.042, 10.028, 5.871], [8.668, 2.941, 11.391], [7.441, 1.567, 17.111], [6.75, 5.894, 5.142], [2.895, 5.598, 9.059], [6.079, 8.704, 13.668], [1.043, 8.726, 6.077], [5.381, 7.758, 9.813], [2.514, 9.02, 5.518], [9.442, 9.755, 8.203], [0.431, 1.76, 9.347], [4.476, 9.098, 7.421], [3.194, 7.996, 11.135], [7.927, 3.803, 6.456], [1.844, 9.997, 12.225], [8.487, 1.21, 6.652], [9.455, 4.051, 10.491], [1.772, 1.297, 10.139], [0.017, 8.71, 8.827], [1.567, 5.686, 10.031], [3.513, 2.834, 5.862], [1.766, 1.074, 11.759], [9.303, 1.429, 11.561], [0.571, 7.324, 5.417], [4.574, 1.642, 6.235], [4.758, 7.742, 8.255], [4.737, 1.771, 12.017], [9.682, 0.992, 10.051], [6.276, 10.497, 9.422], [5.276, 0.274, 12.461], [0.358, 5.767, 5.856], [0.193, 3.323, 9.711], [0.933, 9.2, 10.038], [5.62, 6.753, 7.318], [9.351, 6.058, 8.382], [1.619, 5.202, 12.818], [8.719, 4.912, 9.346], [4.083, 9.208, 5.841], [4.021, 5.507, 10.309], [8.198, 5.826, 16.286], [9.804, 0.37, 7.075], [9.678, 7.384, 9.247], [4.896, 7.964, 5.116], [0.142, 5.61, 7.477], [4.504, 1.344, 7.839], [8.433, 0.292, 12.241], [2.824, 4.218, 14.878], [0.369, 1.413, 7.779], [4.37, 0.25, 5.417], [0.904, 5.886, 11.538], [9.456, 5.36, 5.12], [0.771, 7.471, 11.865], [3.315, 7.041, 8.422], [1.734, 8.653, 11.324], [5.538, 10.216, 14.034], [8.207, 6.273, 7.268], [3.06, 4.377, 6.175], [7.349, 2.369, 6.864], [4.762, 7.196, 19.472], [9.944, 5.242, 23.828], [6.448, 8.049, 23.883], [8.562, 5.372, 19.715], [1.198, 9.2, 23.452], [9.946, 10.492, 23.829], [8.195, 3.95, 23.457], [4.861, 3.445, 19.439], [1.196, 7.73, 22.062], [1.195, 5.206, 21.87], [2.945, 5.242, 23.823], [8.108, 9.981, 18.387], [5.93, 9.379, 16.74], [2.946, 1.367, 22.353], [7.229, 6.862, 15.35], [8.198, 9.199, 23.456], [6.443, 2.8, 23.884], [6.445, 1.363, 22.359], [1.196, 3.95, 23.451], [8.194, 2.479, 22.07], [6.479, 5.927, 19.875], [2.947, 6.616, 22.353], [9.388, 8.433, 18.741], [4.704, 10.456, 21.871], [9.849, 1.428, 20.274], [2.947, 8.052, 23.879], [4.702, 5.207, 21.872], [4.696, 3.95, 23.454], [1.814, 6.263, 15.935], [2.986, 6.426, 20.172], [1.689, 4.813, 19.663], [8.197, 7.729, 22.067], [0.523, 3.155, 15.736], [9.624, 7.052, 20.188], [8.195, 5.203, 21.873], [6.079, 4.449, 18.297], [8.175, 1.524, 19.067], [1.103, 0.781, 19.54], [4.699, 7.731, 22.065], [9.944, 1.364, 22.356], [2.156, 8.989, 16.365], [7.779, 3.563, 19.1], [6.511, 1.134, 20.142], [3.898, 8.856, 18.588], [8.195, 10.454, 21.874], [4.963, 10.351, 19.791], [6.446, 5.24, 23.83], [1.9, 2.867, 19.518], [8.492, 9.565, 15.777], [10.145, 1.484, 17.865], [1.194, 10.456, 21.869], [3.752, 5.342, 16.259], [9.949, 8.052, 23.879], [3.909, 9.898, 16.811], [4.7, 9.2, 23.454], [1.194, 2.479, 22.062], [0.911, 4.849, 14.79], [3.09, 0.804, 20.127], [5.974, 8.664, 20.024], [0.448, 9.492, 19.149], [6.448, 6.614, 22.357], [4.697, 2.481, 22.064], [9.945, 6.615, 22.355], [6.447, 10.49, 23.832], [2.948, 10.493, 23.822], [10.248, 7.887, 17.066], [2.944, 2.802, 23.877], [7.279, 4.502, 16.484], [3.548, 2.619, 18.306], [8.32, 6.394, 17.852], [9.946, 2.802, 23.881], [10.341, 4.712, 19.208], [2.186, 1.121, 17.356], [4.985, 6.128, 17.768], [4.165, 10.322, 14.856], [6.292, 2.888, 15.171], [1.008, 7.867, 15.939], [9.574, 5.545, 15.452], [0.666, 1.618, 16.513], [3.913, 4.548, 12.889], [7.326, 10.348, 16.608], [2.663, 4.605, 17.863], [0.426, 8.1, 14.421], [5.706, 6.996, 14.473], [6.635, 0.623, 14.814], [0.356, 0.527, 15.355], [6.777, 9.5, 11.179], [5.35, 2.859, 12.998], [4.656, 0.888, 17.957], [4.776, 3.576, 16.82], [5.306, 5.293, 14.601], [5.113, 6.622, 12.386], [9.662, 9.876, 13.927], [4.442, 7.413, 15.473]]}, "structure_after_r2SCAN": {"cell_angstrom": [10.5, 10.5, 29.0], "elements": "Si Si Si O O O O O Si O O O O O O O O O Si O Si O O O Si O O O O O Si O Si O O Si Si O Si Si Si O O O Si O O O Si O O Si O Si Si O O O O O O O O Si O O O Si Si O Si Si Hf O O Hf Hf O Hf O O O O O O Hf O Hf O Hf Hf O O Hf Hf O O O O Hf O O Hf O O O O Hf Hf Hf O Hf O O O O O Hf O O O O O Hf O Hf Hf O Hf O O O Hf O Hf O O O O O Hf O O O O O O Ca V O V Ca V O O V O O Ca O O O O O Ca O", "tags": "1010001100100101101101001010101101011000111101100110110100011001010110001221222122211212222212121222111211211122111121211121212211112222212111211111111111111111111111", "positions_angstrom": [[4.523, 7.034, 10.937], [5.356, 6.507, 5.735], [5.651, 1.377, 9.032], [4.18, 5.397, 5.574], [1.628, 4.806, 5.503], [1.114, 8.47, 7.669], [5.008, 2.051, 10.392], [10.066, 5.134, 11.56], [8.049, 5.33, 5.947], [6.78, 2.412, 8.4], [0.395, 1.603, 12.306], [6.089, 2.103, 5.883], [2.906, 4.525, 7.798], [3.202, 1.792, 12.283], [0.042, 10.028, 5.871], [8.734, 2.926, 11.381], [7.884, 1.748, 16.935], [6.75, 5.894, 5.142], [2.933, 5.595, 9.057], [6.482, 8.795, 13.492], [1.043, 8.726, 6.077], [5.417, 7.795, 9.765], [2.514, 9.02, 5.518], [9.442, 9.755, 8.203], [0.495, 1.77, 9.337], [4.476, 9.098, 7.421], [3.225, 8.007, 11.111], [7.927, 3.803, 6.456], [1.881, 10.0, 12.188], [8.487, 1.21, 6.652], [9.524, 4.046, 10.496], [1.849, 1.318, 10.114], [0.017, 8.71, 8.827], [1.591, 5.679, 9.978], [3.513, 2.834, 5.862], [1.863, 1.08, 11.737], [9.396, 1.426, 11.544], [0.571, 7.324, 5.417], [4.574, 1.642, 6.235], [4.758, 7.742, 8.255], [4.855, 1.768, 11.986], [9.755, 0.998, 10.031], [6.292, 10.486, 9.391], [5.526, 0.319, 12.365], [0.358, 5.767, 5.856], [0.245, 3.332, 9.68], [0.935, 9.194, 10.036], [5.62, 6.753, 7.318], [9.351, 6.058, 8.382], [1.852, 5.21, 12.7], [8.759, 4.923, 9.378], [4.083, 9.208, 5.841], [4.071, 5.543, 10.299], [8.604, 5.959, 16.093], [9.804, 0.37, 7.075], [9.667, 7.391, 9.239], [4.896, 7.964, 5.116], [0.142, 5.61, 7.477], [4.504, 1.344, 7.839], [8.581, 0.243, 12.196], [3.237, 4.365, 14.757], [0.369, 1.413, 7.779], [4.37, 0.25, 5.417], [0.998, 5.868, 11.506], [9.456, 5.36, 5.12], [0.801, 7.445, 11.824], [3.315, 7.041, 8.422], [1.759, 8.645, 11.313], [5.931, 10.292, 13.921], [8.207, 6.273, 7.268], [3.06, 4.377, 6.175], [7.349, 2.369, 6.864], [5.272, 7.408, 19.293], [10.472, 5.522, 23.63], [6.975, 8.329, 23.686], [9.044, 5.612, 19.526], [1.725, 9.48, 23.255], [10.474, 10.772, 23.632], [8.723, 4.23, 23.259], [5.325, 3.682, 19.278], [1.724, 8.01, 21.864], [1.722, 5.486, 21.672], [3.472, 5.522, 23.626], [8.527, 10.218, 18.277], [6.334, 9.55, 16.65], [3.474, 1.647, 22.156], [7.637, 6.988, 15.161], [8.726, 9.479, 23.259], [6.971, 3.08, 23.687], [6.973, 1.643, 22.161], [1.723, 4.23, 23.254], [8.721, 2.759, 21.873], [6.969, 6.146, 19.688], [3.474, 6.896, 22.156], [9.854, 8.685, 18.556], [5.232, 10.736, 21.674], [10.368, 1.698, 20.077], [3.475, 8.332, 23.682], [5.229, 5.487, 21.674], [5.224, 4.23, 23.256], [2.251, 6.421, 15.771], [3.494, 6.655, 19.982], [2.176, 5.019, 19.518], [8.724, 8.009, 21.87], [0.941, 3.232, 15.575], [10.091, 7.312, 19.969], [8.723, 5.483, 21.676], [6.558, 4.65, 18.126], [8.685, 1.77, 18.88], [1.621, 0.974, 19.432], [5.226, 8.011, 21.868], [10.471, 1.644, 22.159], [2.59, 9.14, 16.269], [8.28, 3.795, 18.908], [7.026, 1.403, 19.957], [4.372, 9.086, 18.468], [8.723, 10.734, 21.676], [5.52, 10.579, 19.621], [6.973, 5.52, 23.633], [2.318, 3.06, 19.306], [8.899, 9.632, 15.765], [10.598, 1.594, 17.654], [1.722, 10.736, 21.672], [4.181, 5.503, 16.128], [10.477, 8.332, 23.682], [4.296, 10.134, 16.73], [5.227, 9.48, 23.257], [1.721, 2.759, 21.865], [1.314, 4.956, 14.709], [3.63, 1.094, 19.925], [6.506, 8.883, 19.825], [0.913, 9.719, 18.957], [6.975, 6.894, 22.16], [5.224, 2.761, 21.867], [10.473, 6.895, 22.158], [6.974, 10.77, 23.635], [3.475, 10.773, 23.625], [10.718, 8.005, 16.932], [3.472, 3.082, 23.68], [7.706, 4.624, 16.277], [4.025, 2.806, 18.178], [8.724, 6.534, 17.642], [10.474, 3.082, 23.684], [10.846, 4.979, 19.041], [2.693, 1.263, 17.165], [5.444, 6.316, 17.597], [4.572, 10.389, 14.757], [6.667, 2.985, 15.046], [1.461, 8.022, 15.793], [9.988, 5.694, 15.273], [1.138, 1.695, 16.331], [4.218, 4.641, 12.783], [7.733, 10.502, 16.523], [3.12, 4.808, 17.711], [0.865, 8.301, 14.287], [6.095, 7.086, 14.306], [7.049, 0.705, 14.668], [0.789, 0.596, 15.188], [6.945, 9.462, 11.106], [5.497, 2.869, 12.929], [5.173, 1.118, 17.795], [5.217, 3.753, 16.67], [5.736, 5.386, 14.409], [5.286, 6.756, 12.293], [9.922, 9.943, 13.873], [4.858, 7.513, 15.315]]}, "run_times": ["melt and quench of 2 cells with the learned potential PET-MAD, 64 runs (166 atoms): 2,355 to 5,177 s each on 4 vCPUs (AMD EPYC, Intel Xeon).", "r²SCAN relaxation, 128 runs (166 atoms): 123 to 894 s each on 16 vCPUs (AMD EPYC, Intel Xeon).", "HSE06 single point, 4 runs (166 atoms): 862 to 1,132 s each on 16 vCPUs (Intel Xeon)."]}